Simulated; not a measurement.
{"formula": "Tl2MnCr2Te6", "space_group": "C2/m", "property": "orbital make-up of the electronic states", "method": {"name": "r²SCAN+rVV10, with Löwdin's projections of the states", "program": "our DFT code", "known_error": "In our tests on 61 crystals, our DFT code and VASP agreed within 0.05 eV on a centre and 1 point on a share nine times in ten, but another choice of orbitals often changes a share by 10 to 60% of itself, and typically moves a centre by 0.1 eV, or by 0.3 for an early metal's d and 0.7 for a metal's p."}, "notes": ["Our DFT code projects the states on free atoms' orbitals, made orthogonal by Löwdin's method, and our own script averages over energy, so counts and shares are approximate.", "A shell's centre is the mean energy of the middle 80% of its filled states, over all its element's atoms, and its marks are the means around their 10% and 90% points. Its count includes its share of the bonds, so a formally empty shell has one too.", "Energies are from the Fermi level, and states are counted down to −12 eV, or −17 for Tl 6s, Tl 6p, Cr 3d, Te 5s and Te 5p. A shell may have gaps between its marks, so its centre is a mean and needn't be a level. Weight in a distant band can pull a mark far out, and the centre too.", "Densities of states are of both spins, and are converged to about 5%, except beside narrow peaks and in dips. Those at the Fermi level are averaged over about 0.1 eV, so beside a steep edge they take in its tail.", "The rest of the states lies in shells that aren't named, such as most elements' outer s, or in no orbital, as between the atoms. Most metals' empty p shells aren't projected on, so their neighbours' counts and shares take in part of that weight.", "These states are calculated without spin–orbit coupling, which would split Te 5p and Tl 6p.", "The remaining notes are on the crystal's structure and ground state.", "r²SCAN+rVV10 can give a metal moments that are too large, or that the real one lacks, and can choose the wrong order."], "structure": {"cell": {"a": 6.955, "b": 12.098, "c": 8.058, "beta": 107.11}, "sites": [["Tl", "4g", 0, 0.1676, 0], ["Mn", "2c", 0, 0, 0.5], ["Cr", "4h", 0, 0.3293, 0.5], ["Te", "4i", 0.2709, 0, 0.3113], ["Te", "8j", 0.2352, 0.1667, 0.694]], "relaxed_in": "r²SCAN+rVV10", "starting_structure": "a calculated one from the Alexandria database"}, "values": {"filled_shells": {"Tl 6s": {"electrons_per_atom": 1.8, "centre_eV": -5.36, "lower_mark_eV": -7.1, "upper_mark_eV": -1.6}, "Tl 6p": {"electrons_per_atom": 1.2, "centre_eV": null, "lower_mark_eV": null, "upper_mark_eV": -1.1}, "Mn 3d": {"electrons_per_atom": 5.5, "centre_eV": -3.51, "lower_mark_eV": -4.4, "upper_mark_eV": -1.9}, "Cr 3d": {"electrons_per_atom": 4.8, "centre_eV": -2.21, "lower_mark_eV": -4.1, "upper_mark_eV": -1.2}, "Te 5s": {"electrons_per_atom": 1.8, "centre_eV": -11.2, "lower_mark_eV": -12.2, "upper_mark_eV": -8.5}, "Te 5p": {"electrons_per_atom": 4.4, "centre_eV": -2.72, "lower_mark_eV": -5.0, "upper_mark_eV": -0.8}}, "states_at_the_fermi_level_per_eV_per_atom": 0.36, "mean_states_per_eV_per_atom_in_ranges_from_the_fermi_level": {"−1.5 to 0 eV": 0.52, "−0.3 to 0 eV": 0.33, "0 to 0.3 eV": 0.33, "0 to 1.5 eV": 0.35}, "shares_at_the_fermi_level_percent": {"Te 5p": 63, "Cr 3d": 10, "Tl 6p": 8, "Mn 3d": 8, "Tl 6s": 4, "Te 5s": 3, "the rest": 3}, "states_at_the_fermi_level_per_eV_per_atom_of_its_element": {"Tl 6s": 0.09, "Tl 6p": 0.17, "Mn 3d": 0.3, "Cr 3d": 0.21, "Te 5s": 0.017, "Te 5p": 0.42}}, "ground_state": {"method": "r²SCAN+rVV10", "program": "our DFT code", "energy_above_hull_meV_per_atom": 22, "magnetic_order": "ferromagnetic"}, "notes_on_the_results": {"notes": ["Part of Tl 6p lies far down, among the s bands, which pull its lower mark down to −11.5 eV, and can pull its centre too, which comes out at −4.82 eV, so neither is given as a value.", "Within 1.5 eV of the Fermi level the density of states, per eV and atom and averaged over about 0.1 eV, is highest (1.17) at the upper end of that range. Within 1.5 eV of the Fermi level it is lowest (0.11) at +0.70 eV."]}, "run_times": {"this_property": ["Our DFT code, r²SCAN+rVV10 single point with density of states (11 atoms, 180 k-points, 1,089-point k-mesh for the density of states, spin-polarised): 3.8 min on 16 vCPUs (Intel Xeon)."]}}